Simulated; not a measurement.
{"formula": "KCrS2", "space_group": "R-3m", "property": "band gap and magnetic moments under pressure", "method": {"name": "r²SCAN, from cells of slightly less and more volume with the shape and atoms relaxed, at 0 K", "program": "dft", "known_error": "In our tests of r²SCAN on nine mostly stiff crystals without moments, the gap's dE/d ln V was on average 1.0 eV from the measured one and its dE/dP 7 meV per GPa, though a soft crystal's error per GPa can be many times that, and those tests say nothing of a magnet's slopes."}, "notes": ["The remaining notes are on the crystal's structure and ground state.", "r²SCAN can choose the wrong magnetic order, or give one to a crystal that really has none."], "caution": "Some of these results are doubtful; see the notes after them.", "structure": {"cell": {"a": 3.649, "c": 21.251}, "sites": [["K", "3a", 0, 0, 0], ["Cr", "3b", 0, 0, 0.5], ["S", "6c", 0, 0, 0.2261]], "relaxed_in": "r²SCAN", "starting_structure": "a measured one from the Crystallography Open Database"}, "values": {"gap_slope_with_pressure_meV_per_GPa": 19.5, "gap_slope_with_log_volume_eV": -1.19, "least_direct_gap_slope_with_log_volume_eV": -0.89, "log_moment_slope_with_log_volume": 0.35, "hydrostatic_bulk_modulus_GPa": 61.1}, "ground_state": {"method": "r²SCAN", "program": "dft", "energy_above_hull_meV_per_atom": 0, "band_gap_eV": 1.83, "magnetic_order": "ferromagnetic", "kind_of_order_is_decided_in_this_method": false}, "notes_on_the_results": {"notes": ["With 2% less and more volume (steps of 0.02 in ln V), and the shape and atoms relaxed, in the same magnetic order, the pressure changes by +1.28 and −1.17 GPa, which is a bulk modulus of 61.1 GPa. Each 1% of volume changes a by 0.31% and c by 0.37%.", "The r²SCAN gap changes by +24 meV when squeezed and by −24 meV when stretched, so dE/d ln V is −1.19 eV and dE/dP is 19.5 meV per GPa.", "The least direct gap changes by +17 meV when squeezed and by −18 meV when stretched, so its dE/d ln V is −0.89 eV and its dE/dP is 14.5 meV per GPa.", "The integral of the spin density's size, which is 0.87 μB per atom, changes by −0.70% when squeezed and by +0.72% when stretched, so d ln m/d ln V is 0.35. The net moment doesn't change.", "A slope of under 1 eV in the volume is within the method's error, so even its sign is unsure.", "The remaining notes are on the crystal's structure and ground state.", "The magnetic order is undecided, since the lowest states are too close to rank with confidence.", "The gap depends on the order: in r²SCAN and on the same k-points, another state, with opposed spins and no net moment, has a gap that is 0.19 eV wider.", "Without a U, the gap in r²SCAN of a compound with moments on an open d shell can be several times too narrow."]}, "run_times": {"this_property": ["r²SCAN relaxation in a fixed cell, 5 runs (4 atoms, 500 k-points, spin-polarised): from 9 s (1 step) to 16 s (3 steps) on 4 vCPUs (AMD EPYC), summing to 60 s.", "r²SCAN single point with band energies, 3 runs (4 atoms, 500 k-points, bands at 40 k-points, spin-polarised): 7 s each on 4 vCPUs (AMD EPYC), summing to 21 s.", "Together these used 5.4 vCPU-minutes."]}}